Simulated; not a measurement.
{"formula": "Mg2TaN3", "space_group": "C2/m", "property": "point defect", "of": {"defect": "Cr on Mg's site", "site": ["Mg", "2d", 0, 0.5, 0.5]}, "method": {"name": "HSE06 supercell at one k-point, with the atoms held where r²SCAN left them after a search in PBEsol, and corrected for its size", "program": "VASP 6.6.1, with our DFT code for the band gap and the permittivities, and pydefect 0.10.1 for the correction", "known_error": "Twelve levels of V to Ni in five semiconductors, none an oxide or halide, lay 0.2 eV too near the valence band on average and up to 0.75."}, "notes": ["Only the nearest neighbours are listed, so longer bonds may be left out.", "The remaining notes are on the crystal's structure and ground state.", "The gap in r²SCAN is typically 20 to 30% too narrow, by our tests."], "caution": "Some of these results are doubtful; see the notes after them.", "values": {"host_band_gap_eV": 2.13, "stable_charges": [2, 1, 0], "further_charges_may_be_stable": true, "transition_levels": [{"charges": "+2/+1", "above_valence_band_eV": 0.03, "below_conduction_band_eV": 2.1}, {"charges": "+1/0", "above_valence_band_eV": null, "below_conduction_band_eV": null}]}, "structure": {"cell": {"a": 5.35, "b": 9.251, "c": 5.351, "beta": 109.64}, "sites": [["Mg", "2a", 0, 0, 0], ["Mg", "2d", 0, 0.5, 0.5], ["Mg", "4g", 0, 0.3372, 0], ["Ta", "4h", 0, 0.168, 0.5], ["N", "4i", 0.2308, 0, 0.7377], ["N", "8j", 0.2479, 0.1743, 0.2672]], "relaxed_in": "r²SCAN", "starting_structure": "a guess, made by putting other elements into another crystal's structure, and relaxing or resizing it with learned potentials"}, "ground_state": {"method": "r²SCAN", "program": "our DFT code", "energy_above_hull_meV_per_atom": 0, "magnetic_order": "none"}, "notes_on_the_results": {"notes": ["Charges from +4 to 0 were calculated, in a supercell of 96 atoms whose images lie 10.7 Å apart. There, at one mean-value k-point, away from Γ, VASP relaxed 32 defect structures with PBEsol, and then, with r²SCAN, the best at each charge that the defect held. A relaxation stops, often at its first step in the second functional, once it is predicted to gain under 4 meV more in the first or 8 meV in the second, and that gain is counted. One that runs out of steps may have up to 50 meV left. The size correction (after Kumagai and Oba) uses a static permittivity of 22 to 81 by axis. Of three sites it is on the one that is lowest at a charge of +4, by 0.09 and 0.15 eV in PBEsol. Its other charges were started only there, and on another site its levels may differ.", "VASP then ran HSE06 on five of the defect's structures and on the perfect cell, with the atoms held. Those are the states that were stable in r²SCAN or might become so, with any other spin that lay lowest in PBEsol but that neither of the two could hold, and the hybrid hasn't tested any other charge. The valence-band top is the perfect cell's highest level, moved by r²SCAN's step from its k-point to the true top, and the gap of 2.1 eV is HSE06's by our DFT code. These values leave out spin–orbit coupling, which narrows the ground state's gap by 0.03 eV.", "As the Fermi level rises through the gap, the defect's charge goes from +2 to +1, then 0. (+2/+1) lies 0.03 eV above the valence-band top and 2.10 eV below the conduction-band bottom. (+1/0) isn't settled: at a charge of 0, a further electron may well be held like the one before it, but this method can't show by how much. It isn't known whether the defect can turn negative.", "Counting from the valence-band top, the study from r²SCAN's energies, in the same gap, has (+4/+3) at 0.22 eV; (+3/+2) at 0.37 eV; (+2/+1) at 0.47 eV; (+1/0) not settled.", "At a charge of +2, with two unpaired electrons and 89% of the atoms' spin on one Cr, it has 6 N at 2.02 to 2.15 Å, where Mg had 6 N at 2.21 Å. At a charge of +1, with three unpaired electrons and 97% of the atoms' spin on one Cr, it has 6 N at 2.14 Å, where Mg had 6 N at 2.21 Å.", "In HSE06 some of the charge is in a band at a charge of 0, so that state is left out.", "At a charge of +4, HSE06 leaves a force of 1.0 eV/Å, net of any in the perfect cell, on an atom of a localised state that misses being stable by 0.43 eV, so that state might gain up to some tenths of an eV by relaxing.", "Where Cr has a partly filled d or f shell, its levels are less sure, since its structures and spins come from semilocal functionals, and a hybrid too can misplace such a shell. That near the valence-band top, and at so high a charge, (+2/+1) may not lie in the gap at all, given the error of the correction for the cell's size.", "These further numbers aren't settled. A state at a charge of 0 isn't counted, since some of the charge is in a band. If it is counted, then by HSE06's own states, at +4, +3, +2, +1 and 0, (+1/0) lies 0.20 eV inside the conduction band. The energy of so spread an electron depends on the cell. At its one k-point, the perfect crystal's lowest empty level lies 0.41 eV above the conduction-band bottom, and the electron gains up to 0.13 eV by exchange with itself."]}, "run_times": {"this_property": ["Our DFT code, r²SCAN single point (12 atoms, 84 k-points): 6 s on 4 vCPUs (AMD EPYC).", "Our DFT code, HSE06 single point with band energies (12 atoms, 84 k-points, bands at 2 k-points): 51 s on 16 vCPUs (AMD EPYC).", "Our DFT code, r²SCAN single point with band energies (12 atoms, 180 k-points, bands at 4 k-points): 6 s on 4 vCPUs (AMD EPYC).", "Our DFT code, r²SCAN DFPT Γ-point phonons, permittivity and Born charges with their ground state (12 atoms, 5×5×5 k-mesh, further k-points of its own for the field's response): 26 s on 16 vCPUs (AMD EPYC).", "pydefect, finite-size charge corrections, 33 runs: 2 to 4 s each on 4 vCPUs, summing to 90 s.", "Its runs, timed or not, include those on the perfect crystal, and the semilocal search for the defect's structures."]}}